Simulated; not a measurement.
{"formula": "VRuAs", "space_group": "F-43m", "property": "Seebeck coefficient against doping and temperature", "of": {"carriers": "holes"}, "method": {"name": "Boltzmann equation at a constant relaxation time, on HSE06's bands with spin–orbit coupling", "program": "The DFT code and BoltzTraP2 26.3.1", "known_error": "In our tests on 16 doped crystals with gaps under 1 eV in r²SCAN, it missed 66 measured coefficients by 20 μV/K in the median, and nine in ten by under 70. Our tests had bands that were fitted to HSE06's levels at fewer k-points."}, "notes": ["Each mass is that of one parabolic band with as many holes and the same conductivity or Seebeck coefficient. Those are of the holes alone, and count the undoped crystal's own among them.", "While one sign of carrier conducts, the coefficient depends on how the relaxation time changes with energy, and not on its length. The second set of values has scattering in proportion to the density of states, which in doped crystals missed measurements by more, nearly always falling short, and sometimes had the wrong sign.", "Doping only moves the Fermi level in the static crystal's bands, which is crude at 10²¹ per cm³. Phonon drag and polarons are left out, and whether the crystal can be so doped or so heated isn't calculated."], "caution": "Some of these results are doubtful; see the notes after them.", "structure": {"cell": {"a": 5.75}, "sites": [["V", "4a", 0, 0, 0], ["Ru", "4c", 0.25, 0.25, 0.25], ["As", "4b", 0.5, 0.5, 0.5]], "relaxed_in": "r²SCAN", "starting_structure": "a calculated one from the Open Quantum Materials Database"}, "values": {"net_doping_per_cm3": [1e+18, 1e+19, 1e+20, 1e+21], "seebeck_coefficient_microvolt_per_K": {"300 K": [624, 426, 234, 80], "600 K": [715, 517, 321, 142], "900 K": [457, 566, 375, 189]}, "seebeck_coefficient_with_scattering_by_density_of_states_microvolt_per_K": {"300 K": [568, 372, 186, 51], "600 K": [662, 464, 269, 97], "900 K": [442, 509, 317, 133]}, "conductivity_over_relaxation_time_1e18_per_ohm_m_s": {"300 K": [0.04, 0.4, 4.0, 38], "600 K": [0.038, 0.38, 3.8, 37], "900 K": [0.057, 0.36, 3.6, 35]}, "undoped_seebeck_coefficient_microvolt_per_K": {"600 K": -25, "900 K": 10}, "undoped_seebeck_coefficient_with_scattering_by_density_of_states_microvolt_per_K": {"600 K": -32, "900 K": 54}, "undoped_conductivity_over_relaxation_time_1e18_per_ohm_m_s": {"600 K": 0.0007, "900 K": 0.043}, "undoped_carriers_of_each_sign_per_cm3": {"600 K": 9000000000000000.0, "900 K": 6.1e+17}, "fermi_level_below_the_valence_band_top_eV": {"300 K": [-0.12, -0.06, 0.01, 0.13], "600 K": [-0.3, -0.18, -0.05, 0.11], "900 K": [-0.48, -0.32, -0.14, 0.08]}, "conductivity_mass_in_electron_masses": {"300 K": [0.71, 0.71, 0.71, 0.74], "600 K": [0.74, 0.74, 0.74, 0.77], "900 K": [0.78, 0.78, 0.78, 0.82]}, "seebeck_mass_in_electron_masses": {"300 K": [2.7, 2.7, 2.8, 2.8], "600 K": [2.8, 2.8, 2.8, 2.8], "900 K": [2.9, 2.9, 2.9, 2.9]}, "highest_power_factor_over_relaxation_time_1e10_W_per_m_K2_s": {"300 K": 27, "600 K": 74, "900 K": 120}, "doping_at_that_power_factor_per_cm3": {"300 K": 4e+20, "600 K": 1e+21, "900 K": 1e+21}, "seebeck_coefficient_at_that_power_factor_microvolt_per_K": {"300 K": 132, "600 K": 142, "900 K": 189}, "gap_of_these_bands_eV": 1.08}, "ground_state": {"method": "r²SCAN", "program": "dft", "energy_above_hull_meV_per_atom": 0, "magnetic_order": "none"}, "notes_on_the_results": {"notes": ["HSE06's levels were calculated at every k-point. A rough fit to them, from r²SCAN's bands, served only to choose the first of those k-points.", "The bands have a gap of 1.08 eV, against a gap of 0.43 eV in r²SCAN with spin–orbit coupling.", "Within 0.3 eV of their top, the valence bands have maxima at L (4 valleys, shared by 2 bands). Valleys with a barrier of under 15 meV between them count as one. Where two bands cross, the interpolation can make the crossing look like a valley.", "The sums count the calculated bands' states within 1.2 eV of the band edges, with BoltzTraP2's limit on the Fermi function's argument (fd._FD_XMAX) set to 60. For the second set, our script finds the mean squared velocity at each energy in bins of 0.005 meV, on up to eight randomly shifted k-meshes.", "BoltzTraP2 interpolated the bands from 220 k-points that symmetry leaves distinct, and misses further points near the edges by about 1 meV. As a check, the sums were repeated with those further points in the interpolation, with other random shifts. That changes the given tables of Seebeck coefficients and conductivities by 1% or less, with a coefficient's size taken as at least 86 μV/K and at most 500.", "The undoped crystal's own electrons and holes change the coefficient by 10 μV/K or more up to 10¹⁸ per cm³ at 900 K, and the second set's often at heavier doping and lower temperature too. Those values hang on the gap, and on giving electrons and holes the same relaxation time.", "The undoped values hang on the gap, and the coefficient above all on the assumption that electrons and holes have the same relaxation time. At 600 K they hold only for a perfect crystal, since a real one's defects can outnumber so few carriers. At 300 K so few carriers cross the gap that they aren't given.", "The highest power factor is sought among the dopings of 10¹⁷ to 10²¹ per cm³ that give the coefficient the carriers' own sign, and leave the Fermi level within 0.5 eV of the gap. At 600 and 900 K it is still rising at one of those limits.", "The remaining notes are on the crystal's structure and ground state.", "Learned potentials relaxed some other structures of this formula and put them higher, and DFT didn't calculate them, so one may still be lower.", "In r²SCAN, a gap as narrow as this crystal's is often half the real one, or less."]}, "run_times": {"this_property": ["r²SCAN+SOC single point with band energies, 6 runs (3 atoms, 7×7×7 k-mesh): from 5 s (bands at 10 k-points) to 18 s (bands at 32 k-points) on 4 vCPUs (Intel Xeon), summing to 72 s.", "Gaussian-process model of a hybrid's correction to the bands, 4 runs: 1 to 2 s each on 4 vCPUs (AMD EPYC), summing to 6 s.", "HSE06+SOC single point with band energies, 3 runs (3 atoms, 5×5×5 k-mesh, light settings): from 14 s (bands at 20 k-points) to 31 s (bands at 28 k-points) on 16 vCPUs (AMD EPYC), summing to 67 s.", "HSE06+SOC single point with band energies, 3 runs (3 atoms, 5×5×5 k-mesh, light settings): from 48 s (bands at 6 k-points) to 4.5 min (bands at 299 k-points) on 16 vCPUs (Intel Xeon), summing to 6.2 min.", "BoltzTraP2, band interpolation and Boltzmann transport, 2 runs (3 atoms, 12 bands): 21 s (220 irreducible k-points) and 30 s (260 irreducible k-points) on 4 vCPUs (AMD EPYC).", "BoltzTraP2, band interpolation and search for valleys (3 atoms, 12 bands, 220 irreducible k-points): 5 s on 4 vCPUs (AMD EPYC).", "Together these used 2.1 vCPU-hours."]}}